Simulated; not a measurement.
{"molecule": "SiCl2(C2H4)", "what": "The cross section and rate for the ionisation of dichloro(ethylene)silicon by electrons, with its polarisability, in the gas", "formula": "C2H4Cl2Si", "ligands": {"C2H4": "ethylene"}, "about": "Each species is calculated as one molecule in vacuum, in its lowest form found. Molecules are chosen to fill series, and some have never been made.", "series": ["The ions of MCl2(C2H4), in the gas", "The ions of SiCl2L (L neutral), in the gas"], "method": {"structure": "The lowest form found of the neutral, a singlet, from starts that the learned potential OrbMol-v2 proposed. It was relaxed in ωB97X-D3(BJ), in PySCF.", "cross_section": "The binary-encounter-Bethe (BEB) model of Kim and Rudd (Phys. Rev. A 50, 3954), a formula with no fitted constant, on the binding and kinetic energies of Hartree–Fock orbitals from PySCF 2.15.1. Those are in def2-TZVP. The level with the largest share (98%) of the orbital that ωB97X-D3(BJ)'s ion lacks is moved to ωB97M-V's vertical ionisation energy, as is any that lies above that, and the others keep Hartree–Fock's energies, which are often too deep. The rates depend strongly on those levels, so they're rougher than the peak. It's the total over all the ions that a collision gives, but leaves out excitation followed by autoionisation. Orbitals of like energies are listed together. Atoms beyond Ne have that basis uncontracted, and SBKJC core potentials, after Huo and Kim (Chem. Phys. Lett. 319, 576). Ionisation from those cores is left out.", "on_G₀W₀'s_levels": "The same sum, on ωB97X-D3(BJ)'s orbitals in that basis, with their binding energies from PySCF's G₀W₀ (density-fitted, by analytic continuation), and with no level moved. Each estimates a band of the photoelectron spectrum, without spin–orbit coupling, though beyond about 20 eV a real band often breaks up into satellites. Levels that DFT puts deeper than 40 eV only keep DFT's energies, and are marked so. A level's make-up is Löwdin's, in the free atoms' orbitals.", "dipole_and_polarisability": "ωB97M-V without its VV10 term, in PySCF, with all electrons in x2c-TZVPPall and diffuse functions. The polarisability is the electronic part alone, from the dipole in small static fields."}, "checks_against_measurements": ["On 13 measured peak cross sections of main-group molecules (etchants, CO2 and halides of Si, Ga, Ge and Sn), BEB on Hartree–Fock's levels is off by a mean of 1.54 Å² (20.6%), and it misses the limits that were set beforehand (20% in values, 50% in their differences, and 85% of those with the right sign). Its mean signed error is -9.8%, and its largest is 3.71 Å². Its differences between related molecules are 38% off, and 10 of the 11 that are clearly not zero have the right sign. On those 13, BEB on G₀W₀'s levels is off by 22.7%, and misses the limits too. On 7 more (alcohols, oxides of nitrogen and C2H2), which are too few to judge, the two are off by 12.5% and 20.6%, or 16.1% and 19.5% with a rough value for SiMe4.", "The rates, and the cross sections away from the peak, aren't checked.", "On 240 measured photoelectron bands up to 20 eV, of 50 small closed-shell molecules with no metal (matched in order), G₀W₀ is off by a mean of 0.24 eV (1.6%) and at most 1.0 eV, which passes the limit of 3% that was set beforehand. On 58 measured first bands of closed shells, many with heavy atoms, G₀W₀ is off by a mean of 0.15 eV (1.3%) and at most 0.5 eV, which passes the limit of 3% that was set beforehand. Radicals' aren't checked.", "On 16 measured polarisabilities (of hydrides, halides, three metallocenes and OsO4), ωB97M-V is off by a mean of 0.31 Å³ (3.6%), which passes the limit of 6% that was set beforehand, as do its trends. It had no case like this one, so this counts as unchecked."], "vertical_ionisation_energy_eV": {"ωB97M-V": 9.48, "PBE0-D3(BJ)": 9.34, "r²SCAN-D4": 9.21, "B2GP-PLYP-D3(BJ)": 9.44, "CCSD(T)": 9.57}, "Hartree–Fock_orbitals_[binding_eV,kinetic_eV,electrons]": [[10.2, 28.7, 2, "moved to the ionisation energy"], [11.6, 28.8, 2], [12.8, 24.5, 2], [13.1, 23.8, 2], [14.0, 21.7, 4], [14.4, 27.7, 2], [15.0, 24.0, 2], [16.3, 25.2, 2], [17.3, 23.3, 2], [18.8, 20.3, 2], [22.6, 34.0, 2], [28.4, 31.8, 2], [30.0, 14.9, 2], [30.9, 13.7, 2], [305.6, 435.9, 4]], "BEB_cross_section_Å²": {"10 eV": 0.0823, "12 eV": 0.446, "15 eV": 1.69, "20 eV": 4.92, "30 eV": 9.5, "50 eV": 13.2, "70 eV": 13.9, "100 eV": 13.3, "200 eV": 10.3, "500 eV": 5.94, "1000 eV": 3.56}, "its_peak": {"eV": 71, "Å²": 13.9}, "BEB_rate_coefficient_for_Maxwellian_electrons_m³_per_s": {"kT = 2 eV": {"value": 2.9e-16, "with_the_methods'_highest_and_lowest_ionisation_energies": [2.8e-16, 3.3e-16]}, "kT = 3 eV": {"value": 2.5e-15, "with_the_methods'_highest_and_lowest_ionisation_energies": [2.5e-15, 2.7e-15]}, "kT = 5 eV": {"value": 1.7e-14, "with_the_methods'_highest_and_lowest_ionisation_energies": [1.7e-14, 1.8e-14]}, "kT = 10 eV": {"value": 9.4e-14, "with_the_methods'_highest_and_lowest_ionisation_energies": [9.4e-14, 9.6e-14]}}, "on_G₀W₀'s_levels": {"G₀W₀_levels_[binding_eV,kinetic_eV,electrons,make-up]": [[9.7, 29.5, 2, "56% C 2p"], [11.1, 29.5, 2, "70% C 2p, 21% Cl 3p"], [12.1, 24.8, 2, "98% Cl 3p"], [12.4, 24.1, 2, "94% Cl 3p"], [13.1, 23.0, 2, "81% Cl 3p"], [13.3, 20.6, 2, "75% Cl 3p"], [13.5, 28.1, 2, "53% C 2p, 41% H 1s"], [14.2, 24.3, 2, "77% Cl 3p"], [15.3, 25.7, 2, "39% C 2p, 32% Cl 3p"], [16.2, 23.3, 2, "59% C 2p, 24% H 1s"], [17.4, 20.3, 2, "32% Cl 3p, 26% C 2p"], [20.1, 34.9, 2, "42% C 2s, 34% H 1s"], [24.5, 32.4, 2, "51% C 2s"], [25.4, 15.0, 2, "85% Cl 3s"], [26.2, 13.7, 2, "72% Cl 3s"], [279.7, 435.5, 4, "100% C 1s", "DFT's"]], "BEB_cross_section_Å²": {"10 eV": 0.0456, "12 eV": 0.447, "15 eV": 2.15, "20 eV": 5.81, "30 eV": 10.9, "50 eV": 14.7, "70 eV": 15.3, "100 eV": 14.6, "200 eV": 11.2, "500 eV": 6.42, "1000 eV": 3.84}, "its_peak": {"eV": 68, "Å²": 15.3}, "BEB_rate_coefficient_for_Maxwellian_electrons_m³_per_s": {"kT = 2 eV": 3.3e-16, "kT = 3 eV": 2.9e-15, "kT = 5 eV": 2e-14, "kT = 10 eV": 1.1e-13}, "agreement": "Its first level, at 9.69 eV, is 2% above ωB97M-V's vertical ionisation energy. Its peak is 11% above that on Hartree–Fock's levels, and its rate at kT = 3 eV is 17% above theirs."}, "in_ωB97M-V": {"dipole_moment_D": 1.28, "mean_polarisability_Å³": 11.2}, "atoms_in_ωB97X-D3(BJ)_Å": "Si 0.000 0.000 0.000; Cl 0.865 -1.352 -1.240; Cl 0.220 -0.575 1.933; C -0.077 1.752 -0.445; C -1.452 0.941 -0.527; H -0.040 2.517 0.324; H 0.311 2.095 -1.399; H -2.205 1.240 0.196; H -1.855 0.819 -1.527", "run_times": ["ωB97X-D3(BJ) relaxations of a neutral species, with its vibrations, and its single points in four functionals and with spin–orbit coupling, and its ions at that structure, its Hartree–Fock orbitals and its dipole in small fields, in PySCF (9 atoms): 468 s on 4 vCPUs (AMD EPYC).", "ωB97X-D3(BJ) single points of a neutral and its cation, with the neutral's Hartree–Fock orbitals and G0W0 levels, in PySCF (9 atoms): 68 s on 4 vCPUs (AMD EPYC)."]}